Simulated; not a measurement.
{"formula": "SrV2O(PO4)2", "space_group": "Pnma", "property": "Bader charges", "method": {"name": "r²SCAN+U (U = 1 eV on V), with Bader's analysis of the density", "program": "our DFT code", "known_error": "In our tests on over 100 crystals, our DFT code's and VASP's mean charges of an element differed by 0.01 e in the median, and by about 0.3 e at most, in perchlorates, where our DFT code's match a calculation with all the electrons."}, "notes": ["Sites are numbered by element in the order of the structure's list, and are given only where an element's atoms differ by 0.05 e or more.", "A Bader charge is not an oxidation state: in a salt it's usually smaller, and in an alloy it also counts how the atoms share the space.", "Our own script averages the atoms' charges, and gives any maximum of the density on a bond between two like atoms of a non-metal or metalloid to those atoms.", "The remaining notes are on the crystal's structure and ground state.", "In our tests on oxides, the gap in r²SCAN with a U missed measured ones by 0.5 eV on average, and was about as often too wide as too narrow.", "r²SCAN+U can choose the wrong magnetic order, or give one to a crystal that really has none."], "caution": "The crystal's structure or ground state is in some doubt; see the notes after the results.", "structure": {"cell": {"a": 14.227, "b": 6.569, "c": 7.538}, "sites": [["Sr", "4c", 0.2189, 0.25, 0.1227], ["V", "4a", 0, 0, 0], ["V", "4c", 0.1169, 0.25, 0.6551], ["P", "4c", 0.3099, 0.25, 0.6111], ["P", "4c", 0.4386, 0.25, 0.1461], ["O", "4c", 0.0126, 0.25, 0.4975], ["O", "4c", 0.0551, 0.25, 0.8759], ["O", "4c", 0.2339, 0.25, 0.4656], ["O", "4c", 0.2508, 0.25, 0.7822], ["O", "4c", 0.4902, 0.25, 0.3283], ["O", "8d", 0.1262, 0.5638, 0.6393], ["O", "8d", 0.1264, 0.5611, 0.1014]], "relaxed_in": "r²SCAN+U (U = 1 eV on V)", "starting_structure": "a measured one from the Crystallography Open Database"}, "values": {"mean_charges_e": {"Sr": 1.7, "V": 2.01, "P": 3.89, "O": -1.5}, "charges_of_unlike_sites_e": {"O1": -1.51, "O2": -1.23, "O3": -1.55, "O4": -1.54, "O5": -1.52, "O6": -1.55, "O7": -1.53}, "mean_basin_volumes_Å3": {"Sr": 16.9, "V": 8.4, "P": 2.8, "O": 15.2}}, "ground_state": {"method": "r²SCAN+U", "program": "our DFT code", "energy_above_hull_meV_per_atom": 0, "magnetic_order": "ferromagnetic", "kind_of_order_is_decided_in_this_method": false}, "notes_on_the_results": {"notes": ["The remaining notes are on the crystal's structure and ground state.", "The magnetic order is undecided, since the lowest states are too close to rank with confidence."]}, "run_times": {"this_property": ["Our DFT code, r²SCAN+U single point with Bader charges (56 atoms, 60 k-points, spin-polarised): 2.6 min on 16 vCPUs (AMD EPYC)."]}}